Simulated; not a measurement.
{"formula": "Y2PtAgAl4", "space_group": "Amm2", "property": "orbital make-up of the electronic states", "method": {"name": "r²SCAN, with Löwdin's projections of the states", "program": "our DFT code", "known_error": "In our tests on 61 crystals, our DFT code and VASP agreed within 0.05 eV on a centre and 1 point on a share nine times in ten, but another choice of orbitals often changes a share by 10 to 60% of itself, and typically moves a centre by 0.1 eV, or by 0.3 for an early metal's d and 0.7 for a metal's p."}, "notes": ["Our DFT code projects the states on free atoms' orbitals, made orthogonal by Löwdin's method, and our own script averages over energy, so counts and shares are approximate.", "A shell's centre is the mean energy of the middle 80% of its filled states, over all its element's atoms, and its marks are the means around their 10% and 90% points. Its count includes its share of the bonds, so a formally empty shell has one too.", "Energies are from the Fermi level, and states are counted down to −12 eV, or −17 for Y 4d and Al 3p. A shell may have gaps between its marks, so its centre is a mean and needn't be a level. Weight in a distant band can pull a mark far out, and the centre too.", "Densities of states are of both spins, and are converged to about 5%, except beside narrow peaks and in dips. Those at the Fermi level are averaged over about 0.1 eV, so beside a steep edge they take in its tail.", "The rest of the states lies in shells that aren't named, such as most elements' outer s, or in no orbital, as between the atoms. Most metals' empty p shells aren't projected on, so their neighbours' counts and shares take in part of that weight.", "The d shell of Y is wide enough to take in part of the neighbours' states, so its weight in the filled states and at the Fermi level can be too high.", "These states are calculated without spin–orbit coupling, which would split Pt 5d."], "values": {"filled_shells": {"Y 4d": {"electrons_per_atom": 2.2, "centre_eV": -2.4, "lower_mark_eV": -6.3, "upper_mark_eV": -0.4}, "Pt 5d": {"electrons_per_atom": 9.0, "centre_eV": -4.07, "lower_mark_eV": -5.4, "upper_mark_eV": -2.4}, "Ag 4d": {"electrons_per_atom": 9.6, "centre_eV": -6.07, "lower_mark_eV": -6.7, "upper_mark_eV": -5.0}, "Al 3p": {"electrons_per_atom": 2.3, "centre_eV": -3.04, "lower_mark_eV": -6.8, "upper_mark_eV": -0.7}}, "states_at_the_fermi_level_per_eV_per_atom": 0.26, "mean_states_per_eV_per_atom_in_ranges_from_the_fermi_level": {"−1.5 to 0 eV": 0.49, "−0.3 to 0 eV": 0.28, "0 to 0.3 eV": 0.22, "0 to 1.5 eV": 0.41}, "shares_at_the_fermi_level_percent": {"Y 4d": 49, "Al 3p": 34, "Pt 5d": 5, "Ag 4d": 2, "the rest": 10}, "states_at_the_fermi_level_per_eV_per_atom_of_its_element": {"Y 4d": 0.51, "Pt 5d": 0.11, "Ag 4d": 0.043, "Al 3p": 0.18}}, "structure": {"cell": {"a": 6.828, "b": 4.364, "c": 10.29}, "sites": [["Y", "2a", 0, 0, 0], ["Y", "2b", 0.5, 0, 0.1523], ["Pt", "2a", 0, 0, 0.2831], ["Ag", "2b", 0.5, 0, 0.8678], ["Al", "4c", 0.192, 0, 0.7123], ["Al", "4c", 0.2986, 0, 0.4388]], "relaxed_in": "r²SCAN", "starting_structure": "a calculated one from the Open Quantum Materials Database"}, "ground_state": {"method": "r²SCAN", "program": "our DFT code", "energy_above_hull_meV_per_atom": 28, "magnetic_order": "none"}, "notes_on_the_results": {"notes": ["Within 1.5 eV of the Fermi level the density of states, per eV and atom and averaged over about 0.1 eV, is highest (0.80) at +1.10 eV. Within 1.5 eV of the Fermi level it is lowest (0.21) at +0.20 eV."]}, "run_times": {"this_property": ["Our DFT code, r²SCAN single point with density of states (8 atoms, 405 k-points, 2,560-point k-mesh for the density of states): 30 s on 16 vCPUs (AMD EPYC)."]}}